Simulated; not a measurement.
{"material": "SrAu3Al2", "space_group": "Pnma (62)", "method": "Plane-wave PAW DFT in our DFT code, on a perfect, fully ordered crystal, which may really be disordered, or stable only at another pressure or temperature. The main method, r²SCAN, relaxed it at 0 K within its space group, and searched its primitive cell for a lower electronic or magnetic state. Its Fermi surface is in r²SCAN, PBEsol, LAK (the meta-GGA of Lebeda, Aschebrock and Kümmel), HSE06 and r²SCAN with spin–orbit coupling, all from that structure and any moments, with no further search. Spin–orbit coupling is left out unless it's named. The interpolated bands were cut into sheets at a row of energies, for a thermal mean at 295 K, and Chambers's formula was summed over the electrons' semiclassical orbits on them, without magnetic breakdown. Except in any section on phonons, the scattering isn't calculated. Every state is assumed to have either the same mean free path λ or the same relaxation time, whose size then cancels from the weak-field Hall coefficient. In r²SCAN, PBEsol, LAK, HSE06 and r²SCAN with spin–orbit coupling the sheets are the program's coarser ones, since the run with the usual ones failed. The Hall tensors for assumed scattering in r²SCAN, PBEsol, LAK, HSE06 and r²SCAN with spin–orbit coupling, at 295 K, and any bands' parts of them, come instead from further runs, in which our own code summed the weak-field limit of Chambers's formula over the sheets' triangles, with no orbits. Those sheets were cut at the usual accuracy, though in PBEsol and r²SCAN with spin–orbit coupling without the program's optional refinement.", "definitions": "The Hall tensor R is that of E = (R B) × J, and is negative for electrons. Its mean is a third of its trace. The Hall density is 1/|eR|, from that mean, and counts the carriers only for a single round pocket. ρλ is the resistivity times an equal path, and its mean is that of the mean conductivity. The Hall mobility is the size of the mean R over the mean resistivity, so in an anisotropic metal it mixes directions. It's left out where the anisotropy is extreme, or puts it above the mobility for every choice of axes. The ballistic conductance is per area of the named plane. x lies along a, y in the plane of a and b, and z at right angles to both.", "tests": "Our tests, as shares of a Hall tensor's largest component (or of 0.5e-10 m³/C, if that is more), for assumed scattering: in the main method, finer meshes and sheets moved about 4,000 metals' tensors at 0 K by a median 0.3%, about one in 100 by over 10%, and the worst by 56%. Our own sum over the triangles stands in for the orbits where the usual sheets failed, where ρλ differs over tenfold between directions, or where the tensors at 0 and 295 K lie very far apart. In PBEsol, VASP with BoltzTraP2 repeated 131 cells of up to 8 atoms within a median 2.5% for equal paths and 5% for equal times, though a tenth were over about 20% off, and the worst 73%. The finer settings moved the mean transverse magnetoresistance at 100 T nm by a median 0.3% of itself and up to 20%, where it's over 0.001%. HSE06's k-mesh is twice as coarse as the others', and neither it nor the phonons' meshes were tested.", "lab_check": "Our Hall coefficients missed their lab check, which was fixed beforehand for equal paths. In 15 nonmagnetic compounds at room temperature, two of them silicides and none an aluminide, the main method's differed from the measured ones by a median 59%, with one sign wrong, and 5 of 14 elements' signs were wrong too. For equal times the compounds' differed by 57%, with no sign wrong. With the phonons' own scattering they differed by 39%, with no sign wrong, in the 14 that gave a value. Most of the measurements are of films or were read off figures, and three doubtful ones were left out. Other studies of three of our worst misses, which we looked for only afterwards, differ from those used by up to tenfold and lie nearer to ours, so these figures may overstate our errors up to twofold.", "doubts": ["Some of these results are doubtful; see the notes after them."], "with_the_phonons'_scattering": "Its phonons weren't calculated, so its stability is unchecked too.", "Hall_coefficient_at_295_K_for_assumed_scattering_1e-10_m3_C": {"r²SCAN": {"equal_mean_free_paths": {"field along a": -1.08, "field along b": -5.36, "field along c": -5.62, "mean": -4.02}, "equal_relaxation_times": {"field along a": 1.99, "field along b": -5.0, "field along c": -3.15, "mean": -2.05}}, "PBEsol": {"equal_mean_free_paths": {"field along a": -1.73, "field along b": -6.24, "field along c": -4.83, "mean": -4.27}, "equal_relaxation_times": {"field along a": 0.855, "field along b": -6.85, "field along c": -3.94, "mean": -3.31}}, "LAK": {"equal_mean_free_paths": {"field along a": -0.349, "field along b": -4.77, "field along c": -5.68, "mean": -3.6}, "equal_relaxation_times": {"field along a": 3.07, "field along b": -4.03, "field along c": -2.73, "mean": -1.23}}, "HSE06": {"equal_mean_free_paths": {"field along a": -0.583, "field along b": -4.46, "field along c": -4.83, "mean": -3.29}, "equal_relaxation_times": {"field along a": 1.43, "field along b": -4.63, "field along c": -2.75, "mean": -1.99}}, "r²SCAN with spin–orbit coupling": {"equal_mean_free_paths": {"field along a": -4.01, "field along b": -4.17, "field along c": -10.1, "mean": -6.08}, "equal_relaxation_times": {"field along a": 0.074, "field along b": -6.58, "field along c": -10.8, "mean": -5.76}}}, "its_mean_for_equal_paths": {"sign": "All 5 methods with a value have it negative, though they share that assumption.", "range_across_methods_1e-10_m3_C": 2.79, "as_percent_of_their_mean_size": 66.0}, "from_that_mean": {"r²SCAN": {"sign": "as of electrons", "Hall_density_1e22_per_cm3": 1.55, "Hall_density_per_atom": 0.325, "Hall_mobility_for_each_nm_of_path_cm2_V_s": 1.81}, "PBEsol": {"sign": "as of electrons", "Hall_density_1e22_per_cm3": 1.46, "Hall_density_per_atom": 0.306, "Hall_mobility_for_each_nm_of_path_cm2_V_s": 1.97}, "LAK": {"sign": "as of electrons", "Hall_density_1e22_per_cm3": 1.73, "Hall_density_per_atom": 0.363, "Hall_mobility_for_each_nm_of_path_cm2_V_s": 1.58}, "HSE06": {"sign": "as of electrons", "Hall_density_1e22_per_cm3": 1.9, "Hall_density_per_atom": 0.398, "Hall_mobility_for_each_nm_of_path_cm2_V_s": 1.49}, "r²SCAN with spin–orbit coupling": {"sign": "as of electrons", "Hall_density_1e22_per_cm3": 1.03, "Hall_density_per_atom": 0.215, "Hall_mobility_for_each_nm_of_path_cm2_V_s": 2.21}}, "by_band_in_r²SCAN_for_equal_paths": {"about": "The bands near the Fermi level, upwards in energy, but for those with next to no part. Two that a screw axis sticks together on a face of the zone count as one.", "bands": [{"percent_of_the_conductivity": 42.4, "part_of_the_mean_Hall_coefficient_1e-10_m3_C": 8.31}, {"percent_of_the_conductivity": 57.6, "part_of_the_mean_Hall_coefficient_1e-10_m3_C": -12.3}]}, "magnetoresistance": {"about": "The rise of the resistivity in a field, in % and to no finer than 0.001, for equal paths. It depends only on the field times the path. A mean is over fields and currents along x, y and z. These values have no lab check.", "transverse_mean": {"r²SCAN": {"100 T nm": 5.8, "1000 T nm": 100.0}, "PBEsol": {"100 T nm": 6.1, "1000 T nm": 110.0}, "LAK": {"100 T nm": 5.8, "1000 T nm": 100.0}, "HSE06": {"100 T nm": 5.9, "1000 T nm": 100.0}, "r²SCAN with spin–orbit coupling": {"100 T nm": 5.5, "1000 T nm": 120.0}}, "longitudinal_mean": {"r²SCAN": {"100 T nm": 3.0, "1000 T nm": 45.0}, "PBEsol": {"100 T nm": 3.1, "1000 T nm": 46.0}, "LAK": {"100 T nm": 2.9, "1000 T nm": 44.0}, "HSE06": {"100 T nm": 3.0, "1000 T nm": 45.0}, "r²SCAN with spin–orbit coupling": {"100 T nm": 2.0, "1000 T nm": 31.0}}, "in_r²SCAN_at_100_T_nm": {"field along x": {"current along x": 3.3, "current along y": 4.6, "current along z": 7.0}, "field along y": {"current along x": 7.0, "current along y": 2.6, "current along z": 6.3}, "field along z": {"current along x": 6.4, "current along y": 3.8, "current along z": 3.1}}}, "Fermi_surface": {"r²SCAN": {"rho_lambda_1e-16_ohm_m2": {"along a": 25.6, "along b": 19.7, "along c": 22.2, "mean": 22.3}, "mean_speed_1e5_m_s": 5.2, "ballistic_conductance_1e15_S_m2": {"(001)": 0.336, "(100)": 0.308, "(010)": 0.361, "(110)": 0.353, "(101)": 0.326, "(011)": 0.356, "(111)": 0.352}}, "PBEsol": {"rho_lambda_1e-16_ohm_m2": {"along a": 24.7, "along b": 19.2, "along c": 21.7, "mean": 21.6}, "mean_speed_1e5_m_s": 4.99, "ballistic_conductance_1e15_S_m2": {"(001)": 0.344, "(100)": 0.317, "(010)": 0.372, "(110)": 0.363, "(101)": 0.335, "(011)": 0.366, "(111)": 0.361}}, "LAK": {"rho_lambda_1e-16_ohm_m2": {"along a": 26.7, "along b": 20.0, "along c": 22.6, "mean": 22.8}, "mean_speed_1e5_m_s": 5.28, "ballistic_conductance_1e15_S_m2": {"(001)": 0.33, "(100)": 0.299, "(010)": 0.355, "(110)": 0.346, "(101)": 0.319, "(011)": 0.351, "(111)": 0.345}}, "HSE06": {"rho_lambda_1e-16_ohm_m2": {"along a": 25.5, "along b": 19.1, "along c": 22.8, "mean": 22.1}, "mean_speed_1e5_m_s": 5.69, "ballistic_conductance_1e15_S_m2": {"(001)": 0.331, "(100)": 0.308, "(010)": 0.368, "(110)": 0.36, "(101)": 0.322, "(011)": 0.36, "(111)": 0.355}}, "r²SCAN with spin–orbit coupling": {"rho_lambda_1e-16_ohm_m2": {"along a": 31.7, "along b": 25.0, "along c": 26.6, "mean": 27.5}, "mean_speed_1e5_m_s": 4.3, "ballistic_conductance_1e15_S_m2": {"(001)": 0.273, "(100)": 0.249, "(010)": 0.285, "(110)": 0.28, "(101)": 0.268, "(011)": 0.29, "(111)": 0.285}}}, "at_0_K": {"Hall_coefficient_1e-10_m3_C": {"r²SCAN": {"equal_mean_free_paths": {"field along a": -2.72, "field along b": -6.91, "field along c": -7.12, "mean": -5.58}, "equal_relaxation_times": {"field along a": 1.97, "field along b": -5.29, "field along c": -4.42, "mean": -2.58}}}, "largest_change_of_a_component_with_finer_meshes_and_sheets_in_r²SCAN": {"equal_mean_free_paths": {"1e-10_m3_C": 0.054, "percent_of_the_largest_component": 0.8}, "equal_relaxation_times": {"1e-10_m3_C": 0.019, "percent_of_the_largest_component": 0.4}}}, "copper_calculated_likewise": {"Hall_coefficient_at_295_K_1e-10_m3_C": {"with_the_phonons'_scattering": {"r²SCAN": -0.399, "PBEsol": -0.389, "RPBE": -0.477}, "equal_mean_free_paths": {"r²SCAN": -0.357, "PBEsol": -0.358, "LAK": -0.35, "HSE06": -0.375}, "equal_relaxation_times": {"r²SCAN": -0.452, "PBEsol": -0.453, "LAK": -0.444, "HSE06": -0.472}}, "transverse_magnetoresistance_at_100_T_nm_percent": {"r²SCAN": 0.027, "PBEsol": 0.027, "LAK": 0.027, "HSE06": 0.028}}, "structure_in_r²SCAN": {"conventional_cell": {"lengths_A": [13.212, 5.5152, 6.9004], "angles_deg": [90.0, 90.0, 90.0]}, "primitive_vectors_A": [[13.212, 0.0, 0.0], [0.0, 5.5152, 0.0], [0.0, 0.0, 6.9004]], "fractional_sites": [["Sr", 0.0899, 0.25, 0.1545], ["Sr", 0.4101, 0.75, 0.6545], ["Sr", 0.9101, 0.75, 0.8455], ["Sr", 0.5899, 0.25, 0.3455], ["Au", 0.2833, 0.25, 0.8466], ["Au", 0.2167, 0.75, 0.3466], ["Au", 0.7167, 0.75, 0.1534], ["Au", 0.7833, 0.25, 0.6534], ["Au", 0.3066, 0.25, 0.4418], ["Au", 0.1934, 0.75, 0.9418], ["Au", 0.6934, 0.75, 0.5582], ["Au", 0.8066, 0.25, 0.0582], ["Au", 0.4927, 0.25, 0.9072], ["Au", 0.0073, 0.75, 0.4072], ["Au", 0.5073, 0.75, 0.0928], ["Au", 0.9927, 0.25, 0.5928], ["Al", 0.1511, 0.4999, 0.6416], ["Al", 0.3489, 0.5001, 0.1416], ["Al", 0.8489, 0.9999, 0.3584], ["Al", 0.6511, 0.0001, 0.8584], ["Al", 0.8489, 0.5001, 0.3584], ["Al", 0.6511, 0.4999, 0.8584], ["Al", 0.1511, 0.0001, 0.6416], ["Al", 0.3489, 0.9999, 0.1416]]}, "notes_on_the_results": {"doubts": ["In HSE06 the program warned of a possible lower state, with a gap or unpaired spins, though true metals can get that warning too. None was searched for.", "For a field along at least one axis, the Hall coefficient's sign depends on the scattering.", "In r²SCAN its bands' parts of the mean Hall coefficient for equal paths nearly cancel, so unequal scattering could change even its sign."]}, "run_times": ["r²SCAN relaxation of the crystal, with a search for lower electronic states, in our DFT code (24 atoms): 260 s on 32 vCPUs (AMD EPYC).", "r²SCAN Fermi sheets at 295 K, with their orbits in a magnetic field, in our DFT code, in which at least one calculation stopped for want of memory: 827 s on 16 vCPUs (Intel Xeon).", "r²SCAN Fermi sheets at 295 K, with their orbits in a magnetic field, in our DFT code (24 atoms): 214 s on 16 vCPUs (AMD EPYC).", "r²SCAN Fermi sheets at 0 K, with their orbits in a magnetic field, in our DFT code, 2 runs (24 atoms): 208 to 391 s each on 16 vCPUs (AMD EPYC 9755, Intel Xeon).", "PBEsol Fermi sheets at 295 K, with their orbits in a magnetic field, in our DFT code, in which at least one calculation stopped for want of memory: 782 s on 16 vCPUs (Intel Xeon).", "PBEsol Fermi sheets at 295 K, with their orbits in a magnetic field, in our DFT code (24 atoms): 198 s on 16 vCPUs (AMD EPYC).", "LAK Fermi sheets at 295 K, with their orbits in a magnetic field, in our DFT code, in which at least one calculation stopped for want of memory: 527 s on 16 vCPUs (Intel Xeon).", "LAK Fermi sheets at 295 K, with their orbits in a magnetic field, in our DFT code (24 atoms): 482 s on 16 vCPUs (Intel Xeon).", "HSE06 Fermi sheets at 295 K, with their orbits in a magnetic field, in our DFT code, in which at least one calculation stopped for want of memory: 1,389 s on 16 vCPUs (Intel Xeon).", "HSE06 Fermi sheets at 295 K, with their orbits in a magnetic field, in our DFT code (24 atoms): 471 s on 16 vCPUs (Intel Xeon).", "r²SCAN with spin–orbit coupling Fermi sheets at 295 K, with their orbits in a magnetic field, in our DFT code, in which at least one calculation stopped for want of memory: 2,059 s on 16 vCPUs (Intel Xeon).", "r²SCAN with spin–orbit coupling Fermi sheets at 295 K, with their orbits in a magnetic field, in our DFT code (24 atoms): 314 s on 16 vCPUs (AMD EPYC 9755).", "r²SCAN Fermi sheets at 295 K, for the sum over their triangles, in our DFT code (24 atoms): 2,689 s on 16 vCPUs (Intel Xeon).", "PBEsol Fermi sheets at 295 K, for the sum over their triangles, in our DFT code (24 atoms): 247 s on 16 vCPUs (Intel Xeon).", "LAK Fermi sheets at 295 K, for the sum over their triangles, in our DFT code, 2 runs (24 atoms): 148 to 1,446 s each on 16 vCPUs (AMD EPYC).", "HSE06 Fermi sheets at 295 K, for the sum over their triangles, in our DFT code, 2 runs (24 atoms): 203 to 3,594 s each on 16 vCPUs (AMD EPYC, Intel Xeon).", "r²SCAN with spin–orbit coupling Fermi sheets at 295 K, for the sum over their triangles, in our DFT code (24 atoms): 424 s on 16 vCPUs (Intel Xeon)."]}